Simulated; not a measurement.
{"formula": "Pd3Au2In2", "space_group": "R-3m", "property": "electric field gradients and quadrupole couplings", "method": {"name": "r²SCAN", "program": "our DFT code", "known_error": "These runs use's own PAW data, which differ from the ground state's."}, "notes": ["The gradients are for atoms at rest. Vzz is the tensor's principal value of largest size. A coupling is the size of eQVzz/h, for the isotope's tabulated quadrupole moment Q (Stone, IAEA, INDC(NDS)-0833, 2021). A site's number counts its element's sites in the structure's order.", "Spin–orbit coupling is left out, which can move the gradients at and beside Au and In. In our tests it moved some heavy elements' by next to nothing, and Bi's in Bi₂Se₃ by over half."], "caution": "Some of these results are doubtful; see the notes after them.", "structure": {"cell": {"a": 4.558, "c": 20.421}, "sites": [["Pd", "3a", 0, 0, 0], ["Pd", "6c", 0, 0, 0.2742], ["Au", "6c", 0, 0, 0.1363], ["In", "6c", 0, 0, 0.409]], "relaxed_in": "r²SCAN", "starting_structure": "a calculated one from the Alexandria database"}, "values": {"sites": {"Pd1": {"Vzz_1e21_V_per_m2": -1.93, "asymmetry": 0.0, "isotope": "105Pd", "quadrupole_coupling_size_MHz": 30.7, "highest_NQR_line_MHz": 9.22}, "Pd2": {"Vzz_1e21_V_per_m2": -0.45, "asymmetry": 0.0, "isotope": "105Pd", "quadrupole_coupling_size_MHz": 7.16, "highest_NQR_line_MHz": 2.15}, "Au": {"Vzz_1e21_V_per_m2": -10.5, "asymmetry": 0.0, "Vzz_axis": "along c (towards a neighbouring Pd)", "isotope": "197Au", "quadrupole_coupling_size_MHz": 139, "highest_NQR_line_MHz": 69.4}, "In": {"Vzz_1e21_V_per_m2": 12.5, "asymmetry": 0.0, "isotope": "115In", "quadrupole_coupling_size_MHz": 234, "highest_NQR_line_MHz": 39.0}}}, "ground_state": {"method": "r²SCAN", "program": "our DFT code", "energy_above_hull_meV_per_atom": 67, "magnetic_order": "none"}, "notes_on_the_results": {"notes": ["By Löwdin's projections in our DFT code, Au's d orbitals hold 9.70 electrons, and dxy + dx²−y² − (dxz + dyz)/2 − dz² is 0.00, with z along the axis of Vzz. These counts move charge from anions to cations, so they compare only between sites with like neighbours, and to about 0.03 electron. A positive imbalance makes Vzz more positive, but uneven p orbitals, which aren't counted, often outweigh it.", "The gradient at Pd1 and Pd2 is what is left of large parts that cancel. In our repeats of gradients over 0.3 × 10²¹ V/m² that passed our other checks, our DFT code's and VASP's sizes differed by over a quarter at 3 of 36 sites of Pd.", "The gradient at Au is less sure than the known error says. Those of linear gold(I) were 11 to 38% too small, and those of square-planar gold(III) up to 1.9 mm/s off, most of all where the measured one is near zero.", "At Pd1, Pd2 and In, a coarser mesh of k-points may change the gradient by up to a quarter, or by 0.04 × 10²¹ V/m² where it is small."]}, "run_times": {"this_property": ["Our DFT code, r²SCAN single point with electric field gradients (7 atoms, 4,000 k-points): 84 s on 4 vCPUs (Intel Xeon).", "Our DFT code, r²SCAN single point with electric field gradients on a coarser k-mesh as a check (7 atoms, 1,568 k-points): 25 s on 4 vCPUs (Intel Xeon).", "Our DFT code, r²SCAN single point (7 atoms, 864 k-points): 17 s on 4 vCPUs (AMD EPYC).", "Together these used 8.4 vCPU-minutes."]}}